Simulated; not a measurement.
{"formula": "SrCuAgSn2", "space_group": "I-4m2", "property": "Mössbauer parameters", "of": {"nucleus": "119Sn"}, "method": {"name": "r²SCAN", "program": "dft", "known_error": "In our tests its isomer shifts missed 27 measured ones by 0.12 mm/s on average, and its splittings were typically a quarter off, and too large for tin(II)."}, "notes": ["The parameters are for atoms at rest. Velocities are for the γ ray of 23.87 keV. The splitting has the sign of eQVzz, for the excited level's tabulated quadrupole moment Q of −132 mb (Stone, IAEA, INDC(NDS)-0833, 2021).", "The isomer shift is against CaSnO₃ or SnO₂, from the density at the nucleus by a straight line that is fitted to the measured shifts of 27 sites. How well it ranks similar crystals hasn't been tested.", "Spin–orbit coupling is left out, which can move the gradients at and beside Sn. In our tests it moved some heavy elements' by next to nothing, and Bi's in Bi₂Se₃ by over half."], "structure": {"cell": {"a": 4.629, "c": 11.285}, "sites": [["Sr", "2a", 0, 0, 0], ["Cu", "2c", 0, 0.5, 0.25], ["Ag", "2d", 0, 0.5, 0.75], ["Sn", "4e", 0, 0, 0.3733]], "relaxed_in": "r²SCAN", "starting_structure": "a calculated one from the Alexandria database"}, "values": {"sites": {"Sn": {"isomer_shift_mm_per_s": 1.91, "quadrupole_splitting_mm_per_s": -0.75, "Vzz_1e21_V_per_m2": 9.09, "asymmetry": 0.1, "Vzz_axis": "along c (towards a neighbouring Sn)"}}}, "ground_state": {"method": "r²SCAN", "program": "dft", "energy_above_hull_meV_per_atom": 41, "magnetic_order": "none"}, "notes_on_the_results": {"notes": ["By Löwdin's projections, Sn's valence shell holds 1.44 s and 3.14 p electrons, of which the p orbital along the axis of Vzz holds 0.91 electrons, and the two across it 1.11 each on average. These counts move charge from anions to cations, so they compare only between sites with like neighbours, and to about 0.03 electron. In our tests such counts followed large changes of a gradient, but not always those of about 10%. In a few test crystals an s electron was worth about +3.6 mm/s of shift, and a p electron −0.4."]}, "run_times": {"this_property": ["r²SCAN single point with electric field gradients (5 atoms, 3,888 k-points): 21 s on 16 vCPUs (AMD EPYC).", "r²SCAN single point with electric field gradients (5 atoms, 1,600 k-points): 15 s on 4 vCPUs (AMD EPYC).", "r²SCAN single point (5 atoms, 864 k-points): 15 s on 4 vCPUs (AMD EPYC).", "Together these used 7.6 vCPU-minutes."]}}